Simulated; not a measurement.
{"formula": "YNiZn4", "space_group": "Pmma", "property": "electric field gradients and quadrupole couplings", "method": {"name": "r²SCAN", "program": "our DFT code", "known_error": "In our tests on 74 crystals, 83 quadrupole couplings of various elements lay typically 10% from the measured ones, and within 25% four times in five, though small ones can be far off."}, "notes": ["The gradients are for atoms at rest. Vzz is the tensor's principal value of largest size. A coupling is the size of eQVzz/h, for the isotope's tabulated quadrupole moment Q (Stone, IAEA, INDC(NDS)-0833, 2021). A site's number counts its element's sites in the structure's order.", "The gradient at Ni is less sure than the known error says. In our repeats of gradients over 0.3 × 10²¹ V/m² that passed our other checks, our DFT code's and VASP's sizes differed by over a quarter at 17 of 48 sites of Ni and 12 of 44 of Ir, against 4% of all others."], "caution": "Some of these results are doubtful; see the notes after them.", "structure": {"cell": {"a": 7.178, "b": 4.036, "c": 6.697}, "sites": [["Y", "2e", 0.25, 0, 0.3864], ["Ni", "2e", 0.25, 0, 0.7849], ["Zn", "2a", 0, 0, 0], ["Zn", "2f", 0.25, 0.5, 0.0379], ["Zn", "4j", 0.0635, 0.5, 0.6924]], "relaxed_in": "r²SCAN", "starting_structure": "a calculated one from the Alexandria database"}, "values": {"sites": {"Y": {"Vzz_1e21_V_per_m2": 3.58, "asymmetry": 0.48}, "Ni": {"Vzz_1e21_V_per_m2": 2.25, "asymmetry": 0.02, "isotope": "61Ni", "quadrupole_coupling_size_MHz": 8.82, "highest_NQR_line_MHz": 4.41}, "Zn1": {"Vzz_1e21_V_per_m2": -7.47, "asymmetry": 0.08, "Vzz_axis": "towards a neighbouring Ni", "isotope": "67Zn", "quadrupole_coupling_size_MHz": 22.0, "highest_NQR_line_MHz": 6.6}, "Zn2": {"Vzz_1e21_V_per_m2": 5.59, "asymmetry": 0.25, "Vzz_axis": "along a", "isotope": "67Zn", "quadrupole_coupling_size_MHz": 16.5, "highest_NQR_line_MHz": 4.89}, "Zn3": {"Vzz_1e21_V_per_m2": 4.71, "asymmetry": 0.49, "Vzz_axis": "at 87° to its shortest bond (to Ni)", "isotope": "67Zn", "quadrupole_coupling_size_MHz": 13.9, "highest_NQR_line_MHz": 4.0}}}, "ground_state": {"method": "r²SCAN", "program": "our DFT code", "energy_above_hull_meV_per_atom": 47, "magnetic_order": "none"}, "notes_on_the_results": {"notes": ["At Y and Ni, a coarser mesh of k-points may change the gradient by up to a quarter, or by 0.04 × 10²¹ V/m² where it is small.", "The remaining notes are on the crystal's structure and ground state.", "Another structure of this formula, one built by analogy with a form of CeNiZn₄, in space group P-6m2, lies 41 meV per atom below the crystal."]}, "run_times": {"this_property": ["Our DFT code, r²SCAN single point with electric field gradients (12 atoms, 1,008 k-points): 34 s on 16 vCPUs (Intel Xeon).", "Our DFT code, r²SCAN single point with electric field gradients (12 atoms, 450 k-points): 44 s on 4 vCPUs (Intel Xeon).", "Together these used 12 vCPU-minutes."]}}